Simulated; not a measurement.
{"formula": "RbSmMgS3", "space_group": "P2_1/m", "property": "core-level binding energy in X-ray photoemission", "of": {"line": "Rb 3d5/2"}, "method": {"name": "HSE06 without the valence electrons' spin–orbit coupling, with a core electron taken out of one atom in a supercell of 48 atoms, and the valence electrons relaxed (ΔSCF)", "program": "our DFT code", "known_error": "In our tests without moments, this calculation in HSE06 put 15 measured lines of elements past Ti too low by 0.4 to 2.8 eV, so only differences between one element's crystals should be set against measurements."}, "notes": ["The hole leaves the supercell charged. Our DFT code adds 0.48 eV for its periodic images, with the electrons' permittivity of 3.3 to 4.3 that it gives in r²SCAN.", "Counted from the valence band's top, an energy tells as much of that top as of the atom's charge, and a spectrum that is counted from the Fermi level would lie higher.", "The 4f electrons of Sm are held in the core, so the line is counted from a valence band's top that leaves out their levels, though those may be the real crystal's highest filled ones.", "The energies are the calculation's own, with no measured line to set their scale. In the supercell, our DFT code's search for a lower state of the electrons was off. Satellites, vibrations and surfaces are left out.", "The remaining notes are on the crystal's structure and ground state.", "Sm is calculated as trivalent, with its 4f electrons held in the core, so their moment and levels are left out. Its PAW file is pslibrary's, regenerated with an added f projector that was set by agreement with VASP.", "Sm's empty 4f level may really lie below the conduction band, and narrow the gap.", "The gap in r²SCAN+rVV10 is usually too narrow, unless a real 4f level lies inside it."], "structure": {"cell": {"a": 8.949, "b": 4.155, "c": 9.65, "beta": 106.38}, "sites": [["Rb", "2e", 0.2047, 0.25, 0.2303], ["Sm", "2e", 0.6672, 0.25, 0.1358], ["Mg", "2e", 0.0854, 0.25, 0.6092], ["S", "2e", 0.1194, 0.25, 0.8626], ["S", "2e", 0.5349, 0.25, 0.844], ["S", "2e", 0.8102, 0.25, 0.46]], "relaxed_in": "r²SCAN+rVV10", "starting_structure": "a calculated one from the Alexandria database"}, "values": {"binding_energy_from_the_valence_band_top_eV": 107.52, "counted_from": "the valence band's top"}, "ground_state": {"method": "r²SCAN+rVV10", "program": "our DFT code", "energy_above_hull_meV_per_atom": 87, "magnetic_order_without_4f_moments": "none"}, "notes_on_the_results": {"notes": ["The same calculation in plain r²SCAN gives 109.24 eV. Part of that difference is the core's own, and alike in all of the element's crystals."]}, "run_times": {"this_property": ["Our DFT code, HSE06 single point (12 atoms, 16 k-points): 49 s on 16 vCPUs (AMD EPYC).", "Our DFT code, r²SCAN DFPT permittivity and Born charges with their ground state (12 atoms, 30 k-points, 256-point k-mesh for the field's response in a reduced basis, 480-point k-mesh for the sum of the electric susceptibility): 2.8 min on 16 vCPUs (Intel Xeon).", "pydefect, image-charge correction: 1 s on 4 vCPUs (Intel Xeon).", "Our DFT code, HSE06 ΔSCF core-level binding energy from a ground state and a spin-polarised core-hole run (48 atoms, 4 k-points): 43 min on 32 vCPUs (Intel Xeon).", "Our DFT code, r²SCAN+rVV10 single point (12 atoms, 16 k-points): 12 s on 4 vCPUs (Intel Xeon).", "Our DFT code, r²SCAN single point (12 atoms, 16 k-points): 6 s on 4 vCPUs (AMD EPYC).", "Our DFT code, r²SCAN ΔSCF core-level binding energy from a ground state and a spin-polarised core-hole run (48 atoms, 4 k-points): 1.9 min on 16 vCPUs (Intel Xeon).", "Together these used 24 vCPU-hours."]}}